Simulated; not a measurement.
{"formula": "Pb2MnTeO6", "space_group": "Fm-3m", "property": "electronic permittivity and Born charges", "method": {"name": "HSE06 perturbation theory, with the ions held, on the structure from r²SCAN+U (U = 1.7 eV on Mn), in its magnetic order and averaged over that order's domains", "program": "dft", "known_error": "In our tests of HSE06 on 15 magnetic insulators, beside four in which it gave no value or didn't finish, the electronic permittivity was typically 6% from the measured one, and no crystal's mean error was much over 10%, except in two compounds of Eu, whose values were 20 and 51% too high."}, "notes": ["The indices and the reflectance, at normal incidence, hold well below the gap and above the vibrations, and the polarisability is by Clausius and Mossotti's relation.", "Tensors have x along a and y in the plane of a and b, and a Born tensor is that of the atom at its site's listed position, with a row for each direction of the field.", "The values leave out spin–orbit coupling.", "The remaining notes are on the crystal's structure and ground state.", "In our tests on oxides, the gap in r²SCAN with a U missed measured ones by 0.5 eV on average, and was about as often too wide as too narrow.", "With spin–orbit coupling a gap in r²SCAN+U is usually too narrow, so it needn't be nearer the real one than the gap without.", "r²SCAN+U can choose the wrong magnetic order, or give one to a crystal that really has none."], "caution": "Some of these results are doubtful; see the notes after them.", "values": {"electronic_permittivity": 5.34, "refractive_index": 2.31, "principal_refractive_indices": [2.312, 2.312, 2.312], "birefringence": 0.0, "reflectance_below_the_gap": 0.157, "electronic_polarisability_Å3_per_formula_unit": 18.8, "electronic_permittivity_tensor": [[5.34, 0, 0], [0, 5.34, 0], [0, 0, 5.34]], "born_charges_e": [{"site": "Pb", "mean": 3.8}, {"site": "Mn", "mean": 2.79}, {"site": "Te", "mean": 4.93}, {"site": "O", "mean": -2.55, "tensor": [[-2.79, 0, 0], [0, -2.43, 0], [0, 0, -2.43]]}]}, "structure": {"cell": {"a": 8.099}, "sites": [["Pb", "8c", 0.25, 0.25, 0.25], ["Mn", "4a", 0, 0, 0], ["Te", "4b", 0.5, 0.5, 0.5], ["O", "24e", 0.262, 0, 0]], "relaxed_in": "r²SCAN+U (U = 1.7 eV on Mn)", "starting_structure": "a calculated one from the Open Quantum Materials Database"}, "ground_state": {"method": "r²SCAN+U", "program": "dft", "energy_above_hull_meV_per_atom": 27, "magnetic_order": "antiferromagnetic"}, "notes_on_the_results": {"notes": ["The structure's stability wasn't tested in HSE06. In r²SCAN+U a vibration at Γ is imaginary, at 144i cm⁻¹."]}, "run_times": {"this_property": ["HSE06 single point (20 atoms, 3×3×3 k-mesh, spin-polarised): 21 s on 16 vCPUs (AMD EPYC).", "HSE06 DFPT permittivity and Born charges with their ground state (20 atoms, 3×3×3 k-mesh, further k-points of its own for the field's response, spin-polarised): 3.4 min on 32 vCPUs (AMD EPYC).", "Together these used 1.9 vCPU-hours."]}}